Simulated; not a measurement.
{"formula": "BaPdAu", "space_group": "P-6m2", "property": "Mössbauer parameters", "of": {"nucleus": "197Au"}, "method": {"name": "r²SCAN", "program": "dft", "known_error": "Those of linear gold(I) were 11 to 38% too small, and those of square-planar gold(III) up to 1.9 mm/s off, most of all where the measured one is near zero."}, "notes": ["Spin–orbit coupling is left out, which can move the gradients at and beside Au. In our tests it moved some heavy elements' by next to nothing, and Bi's in Bi₂Se₃ by over half.", "The line was fitted to shifts from −1.47 to +2.45 mm/s, so one outside that range may be further off."], "values": {"sites": {"Au": {"isomer_shift_mm_per_s": null, "quadrupole_splitting_mm_per_s": 3.15, "Vzz_1e21_V_per_m2": 29.7, "asymmetry": 0, "Vzz_axis": "along c"}}}, "structure": {"cell": {"a": 4.659, "c": 4.355}, "sites": [["Ba", "1a", 0, 0, 0], ["Pd", "1d", "1/3", "2/3", 0.5], ["Au", "1f", "2/3", "1/3", 0.5]], "relaxed_in": "r²SCAN", "starting_structure": "a calculated one from the Alexandria database"}, "ground_state": {"method": "r²SCAN", "program": "dft", "energy_above_hull_meV_per_atom": 47, "magnetic_order": "none"}, "notes_on_the_results": {"notes": ["The parameters are for atoms at rest. Velocities are for the γ ray of 77.3 keV. The splitting has the sign of eQVzz, for the ground level's tabulated quadrupole moment Q of +547 mb (Stone, IAEA, INDC(NDS)-0833, 2021).", "At Au the isomer shift comes out as +5.89 mm/s.", "By Löwdin's projections in the DFT code, Au's d orbitals hold 9.72 electrons, and dxy + dx²−y² − (dxz + dyz)/2 − dz² is −0.02, with z along the axis of Vzz. These counts move charge from anions to cations, so they compare only between sites with like neighbours, and to about 0.03 electron. A positive imbalance makes Vzz more positive, but uneven p orbitals, which aren't counted, often outweigh it.", "The isomer shift is against a source in Pt, from the density at the nucleus by a straight line that is fitted to the measured shifts of 12 sites. It misses those by nearly a fifth of their range, so the shift isn't given as a value."]}, "run_times": {"this_property": ["r²SCAN single point with electric field gradients (3 atoms, 14,976 k-points): 3.3 min on 4 vCPUs (Intel Xeon).", "r²SCAN single point with electric field gradients on a coarser k-mesh as a check (3 atoms, 5,700 k-points): 24 s on 4 vCPUs (Intel Xeon).", "r²SCAN single point (3 atoms, 2,940 k-points): 22 s on 4 vCPUs (AMD EPYC).", "Together these used 16 vCPU-minutes."]}}